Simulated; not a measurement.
{"formula": "NbPdGe", "space_group": "Pnma", "property": "electric field gradients and quadrupole couplings", "method": {"name": "r²SCAN", "program": "our DFT code", "known_error": "In our tests on 74 crystals, 83 quadrupole couplings of various elements lay typically 10% from the measured ones, and within 25% four times in five, though small ones can be far off."}, "notes": ["The gradients are for atoms at rest. Vzz is the tensor's principal value of largest size. A coupling is the size of eQVzz/h, for the isotope's tabulated quadrupole moment Q (Stone, IAEA, INDC(NDS)-0833, 2021).", "The gradient at Pd is what is left of large parts that cancel. In our repeats of gradients over 0.3 × 10²¹ V/m² that passed our other checks, our DFT code's and VASP's sizes differed by over a quarter at 3 of 36 sites of Pd and 12 of 55 of Pt."], "caution": "Some of these results are doubtful; see the notes after them.", "structure": {"cell": {"a": 6.554, "b": 3.809, "c": 7.624}, "sites": [["Nb", "4c", 0.0288, 0.25, 0.1604], ["Pd", "4c", 0.1485, 0.25, 0.5619], ["Ge", "4c", 0.2679, 0.25, 0.8668]], "relaxed_in": "r²SCAN", "starting_structure": "a calculated one, made by putting other elements into a structure from the Materials Project or the Crystallography Open Database and relaxing it with the learned potential PET-OMat"}, "values": {"sites": {"Nb": {"Vzz_1e21_V_per_m2": -2.27, "asymmetry": 0.59, "Vzz_axis": "at 59° to its shortest bond (to Ge)", "isotope": "93Nb", "quadrupole_coupling_size_MHz": 17.6, "highest_NQR_line_MHz": 2.84}, "Pd": {"Vzz_1e21_V_per_m2": -1.56, "asymmetry": 0.72, "isotope": "105Pd", "quadrupole_coupling_size_MHz": 24.9, "highest_NQR_line_MHz": 6.9}, "Ge": {"Vzz_1e21_V_per_m2": 2.93, "asymmetry": 0.03, "isotope": "73Ge", "quadrupole_coupling_size_MHz": 13.9, "highest_NQR_line_MHz": 2.31}}}, "ground_state": {"method": "r²SCAN", "program": "our DFT code", "energy_above_hull_meV_per_atom": 14, "magnetic_order": "none"}, "notes_on_the_results": {"notes": ["By Löwdin's projections, Nb's d orbitals hold 4.31 electrons, and dxy + dx²−y² − (dxz + dyz)/2 − dz² is 0.00, with z along the axis of Vzz. These counts move charge from anions to cations, so they compare only between sites with like neighbours, and to about 0.03 electron. A positive imbalance makes Vzz more positive, but uneven p orbitals, which aren't counted, often outweigh it.", "At Pd and Ge, a coarser mesh of k-points may change the gradient by up to a quarter, or by 0.04 × 10²¹ V/m² where it is small."]}, "run_times": {"this_property": ["Our DFT code, r²SCAN single point with electric field gradients, 2 runs (12 atoms): 18 s (480 k-points) and 21 s (924 k-points) on 16 vCPUs (Intel Xeon).", "Our DFT code, r²SCAN single point (12 atoms, 480 k-points): 21 s on 16 vCPUs (Intel Xeon).", "Together these used 16 vCPU-minutes."]}}